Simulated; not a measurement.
{"formula": "ZnSbF5", "space_group": "P2_1/c", "property": "electric field gradients and quadrupole couplings", "method": {"name": "r²SCAN", "program": "dft", "known_error": "In our tests on 74 crystals, 83 quadrupole couplings of various elements lay typically 10% from the measured ones, and within 25% four times in five, though small ones can be far off."}, "notes": ["The gradients are for atoms at rest. Vzz is the tensor's principal value of largest size. A coupling is the size of eQVzz/h, for the isotope's tabulated quadrupole moment Q (Stone, IAEA, INDC(NDS)-0833, 2021). A site's number counts its element's sites in the structure's order.", "Spin–orbit coupling is left out, which can move the gradients at and beside Sb. In our tests it moved some heavy elements' by next to nothing, and Bi's in Bi₂Se₃ by over half.", "The remaining notes are on the crystal's structure and ground state.", "The gap of a halide in r²SCAN is typically 25 to 35% too narrow, by our tests."], "caution": "The crystal's structure or ground state is in some doubt; see the notes after the results.", "values": {"sites": {"Zn": {"Vzz_1e21_V_per_m2": 4.44, "asymmetry": 0.5, "isotope": "67Zn", "quadrupole_coupling_size_MHz": 13.1, "highest_NQR_line_MHz": 3.76}, "Sb": {"Vzz_1e21_V_per_m2": -24.5, "asymmetry": 0.04, "Vzz_axis": "at 23° to its shortest bond (to F)", "isotope": "121Sb", "quadrupole_coupling_size_MHz": 322, "highest_NQR_line_MHz": 96.6}, "F1": {"Vzz_1e21_V_per_m2": -7.26, "asymmetry": 0.35}, "F2": {"Vzz_1e21_V_per_m2": 13.8, "asymmetry": 0.17}, "F3": {"Vzz_1e21_V_per_m2": 12.6, "asymmetry": 0.14}, "F4": {"Vzz_1e21_V_per_m2": 12.4, "asymmetry": 0.2}, "F5": {"Vzz_1e21_V_per_m2": 9.61, "asymmetry": 0.51}}}, "structure": {"cell": {"a": 5.619, "b": 9.998, "c": 8.173, "beta": 121.73}, "sites": [["Zn", "4e", 0.0369, 0.0218, 0.3116], ["Sb", "4e", 0.4487, 0.7246, 0.6708], ["F", "4e", 0.1335, 0.6063, 0.039], ["F", "4e", 0.1982, 0.6799, 0.3926], ["F", "4e", 0.2088, 0.5679, 0.6816], ["F", "4e", 0.3111, 0.0825, 0.8497], ["F", "4e", 0.3515, 0.1484, 0.442]], "relaxed_in": "r²SCAN", "starting_structure": "a calculated one from the Alexandria database"}, "ground_state": {"method": "r²SCAN", "program": "dft", "energy_above_hull_meV_per_atom": 35, "magnetic_order": "none"}, "notes_on_the_results": {"notes": ["Among the atoms of Sb, Vzz lies along 2 different directions.", "By Löwdin's projections, Sb's p orbital along the axis of Vzz holds 0.59 electrons, and the two across it 0.42 each on average. These counts move charge from anions to cations, so they compare only between sites with like neighbours, and to about 0.03 electron. In our tests an imbalance of under 0.2 electron followed the gradient poorly.", "The remaining notes are on the crystal's structure and ground state.", "Learned potentials relaxed some other structures of this formula and put them higher, and DFT didn't calculate them, so one may still be lower."]}, "run_times": {"this_property": ["r²SCAN single point with electric field gradients (28 atoms, 108 k-points): 16 s on 16 vCPUs (AMD EPYC).", "r²SCAN single point (28 atoms, 108 k-points): 21 s on 16 vCPUs (AMD EPYC).", "Together these used 9.9 vCPU-minutes."]}}